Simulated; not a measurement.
{"step": "CH3OH* + I* → CH3O* + HI*", "face": "Mo(111)", "about": "Part of a network of reactions for the thermal atomic layer deposition of Mo on itself. The slab was cut from the crystal at rev-vdW-DF2's lattice (a = 3.149 Å), and is 9.7 Å thick, with its lowest 50% of atoms held. In rev-vdW-DF2 its surface energy is 8% above that of the lowest face that was tried, (110). In rev-vdW-DF2's tests of this slab with Cl, CO and an adatom, a finer k-mesh than the energies' moved an energy of adsorption by up to 0.03 eV (1.5%), a wider cell (where the site was the same) by 0.010 eV (0.6%), and more held layers by 0.06 eV (3.7%), where the percentages are of those energies' mean size.", "method": "Plane-wave PAW DFT in our DFT code. rev-vdW-DF2 made the structures and vibrations, from starts that learned potentials proposed, and r²SCAN+rVV10, optB88-vdW and RPBE are single points on those structures. optB88-vdW is close kin to rev-vdW-DF2, so their agreement shows little, and RPBE has no dispersion, so it binds large fragments too weakly. A star marks what is adsorbed. Each fragment is alone in its cell on a clean face, where a film that grows is crowded and rough. Energies are electronic, with no zero-point energy unless they say so. The slab is Mo84, with its lowest 42 atoms held, in a cell of 1.20 nm² by 27.5 Å, with a dipole correction. Its k-mesh is 2×2 shifted for structures and 3×3 shifted for energies, which are extrapolated from a Gaussian smearing of 0.2 eV. Each energy had a search for lower electronic states. rev-vdW-DF2's also tested for a magnet, and the other methods have spin only where it found one. Wavenumbers are with the slab held still, so by the reduced mass the stretch of a bond to one of its atoms is too low, by up to about half where that atom is much the lighter. Reactants and products are each at their lowest found, and apart, from runs that aren't among those timed here. Atoms count as bonded within 1.22 times the sum of their covalent radii plus 0.1 Å, and hollows of different stacking aren't told apart.", "search": "The learned potential PET-MAD began 36 scans and 80 guesses with the bonds half made, and refined the lowest, which it also tried at 24 other places. Another learned potential climbed from 32 copies of the lowest tops. DFT tried 3 of the lowest paths, and a lower one may exist. Moves between sites and conformers are taken to be faster than the step. One calculator jumped between all these structures, which is the likely cause of any warning on its trajectory's energy.", "known_errors": ["Against 15 barriers of small molecules on Ru, Rh, Ir and NiAl, derived from measurements (three are those of functionals that match molecular beams, one of them RPBE), the mean absolute error was 0.41 eV (46% of the mean size) in rev-vdW-DF2, 0.50 (55%) in r²SCAN+rVV10, 0.35 (39%) in optB88-vdW and 0.16 (18%) in RPBE. On average rev-vdW-DF2 put the 7 from the gas 0.56 eV (77%) too low, the 5 splittings on the surface 0.29 eV (31%) too low and the 3 recombinations 0.28 eV (22%) too high. In rev-vdW-DF2, 29 differences between them of over 0.2 eV (0.87 on average) were 58% off, and 86% had the right sign. So rev-vdW-DF2 missed our pass mark (0.2 eV and 25%, with differences under 50% off and 85% right in sign). RPBE met it. Trends between faces are barely tested. No measured case had a halogen, a precursor or a large ligand, or was on Mo or a silicide.", "A random 162 steps were searched again on PET-MAD alone, about three times as hard and from another seed. In rev-vdW-DF2 its top was over 0.1 eV lower (about 14% of a typical barrier) in 24, and that much higher in 11. Only 10 of the lower ones were converged saddles that lead to the products, and those were at most 0.5 eV lower.", "As a test of the program alone, VASP made r²SCAN+rVV10 single points on the same structures for 1099 steps of smaller fragments without spin. Its barriers differed from our DFT code's by a mean 0.004 eV (0.6% of their mean size), and by at most 0.03."], "outcome": "The top is a saddle that was converged on DFT's forces, with a negative curvature along its mode. DFT relaxations from its two sides gave the structures before and after it. Those could stop at 0.05 eV/Å, so either may be a shelf and no true minimum.", "top_above_the_reactants_eV": {"rev-vdW-DF2": 1.3, "r²SCAN+rVV10": 1.48, "optB88-vdW": 1.3, "RPBE": 1.35, "range": "0.18 eV, 13% of their mean size (0.18 eV without RPBE)"}, "reaction_energy_eV": {"rev-vdW-DF2": 1.31, "r²SCAN+rVV10": 1.42, "optB88-vdW": 1.32, "RPBE": 1.53, "range": "0.22 eV, 16% of their mean size (0.11 eV without RPBE)", "signs": "agree"}, "rates": {"about": "By transition-state theory, at kT/h over the highest in free energy of the top and the two sides, with no tunnelling, diffusion or count of equivalent paths. Where two fragments meet, a constant is per site, and is to be multiplied by both coverages. The adsorbate's atoms vibrate harmonically on a rigid slab, with imaginary modes and those under 50 cm⁻¹ raised to that, which understates the entropy of what is loosely bound.", "°C": [200, 300, 400], "forward": {"rev-vdW-DF2_zero_point_change_to_the_top_eV": -0.17, "rev-vdW-DF2_prefactor_over_the_top_at_300_°C_per_s": "5.7e+12", "log10_rate_constant_per_s": {"rev-vdW-DF2": [0.5, 2.7, 4.3], "r²SCAN+rVV10": [-1.3, 1.2, 3.0], "optB88-vdW": [0.4, 2.6, 4.2], "RPBE": [-1.9, 0.8, 2.6], "range": [2.4, 1.9, 1.7], "range_without_RPBE": [1.8, 1.5, 1.3]}}, "backward": {"rev-vdW-DF2_zero_point_change_to_the_top_eV": 0.0, "rev-vdW-DF2_prefactor_over_the_top_at_300_°C_per_s": "1.4e+13", "log10_rate_constant_per_s": {"rev-vdW-DF2": [13.0, 13.1, 13.1], "r²SCAN+rVV10": [12.4, 12.5, 12.7], "optB88-vdW": [13.0, 13.1, 13.1], "RPBE": [13.0, 13.1, 13.1], "range": [0.6, 0.6, 0.4], "range_without_RPBE": [0.6, 0.6, 0.4]}}}, "in_rev-vdW-DF2": {"apart": {"CH3OH*": "O to 1 Mo", "I*": "I to 3 Mo", "CH3O*": "O to 2 Mo", "HI*": "I to 3 Mo"}, "along_the_path": {"before": {"eV_against_the_top_on_the_structures_mesh": -1.31, "parting_O5–H6_Å": 0.99, "forming_H6–I7_Å": 2.47, "bonded": "O to 1 Mo; I to 3 Mo"}, "top": {"eV_against_the_top_on_the_structures_mesh": 0.0, "parting_O5–H6_Å": 2.21, "forming_H6–I7_Å": 1.71, "bonded": "O to 1 Mo; I to 3 Mo"}, "after": {"eV_against_the_top_on_the_structures_mesh": -0.02, "parting_O5–H6_Å": 2.93, "forming_H6–I7_Å": 1.74, "bonded": "O to 1 Mo; I to 3 Mo"}}, "at_the_top": {"bonds_to_the_slab_Å": {"O5–Mo(s)": [1.91], "I7–Mo(s)": [2.86, 3.02, 3.03]}, "own_bonds_Å": {"C1–H2": 1.1, "C1–H3": 1.1, "C1–H4": 1.1, "C1–O5": 1.41, "H6–I7": 1.71}, "bader_charge_e": -0.59, "bader_charges_e": {"C1": 0.52, "H2": 0.01, "H3": 0.01, "H4": 0.0, "O5": -1.09, "H6": -0.02, "I7": -0.02}, "work_function_eV": {"clean": 4.27, "with_it": 3.76}, "d_band_centre_of_the_bonded_atoms_when_clean_eV": -0.12, "largest_move_of_a_slab_atom_Å": 0.19, "wavenumbers_cm-1": "113i 36 52 54 63 88 116 169 276 419 441 1060 1121 1129 1414 1430 1436 1648 2899 2962 2968", "structure_Å": "C1 0.00 0.00 3.21; H2 -0.34 -1.04 3.33; H3 -0.88 0.65 3.09; H4 0.54 0.30 4.12; O5 0.85 0.11 2.09; H6 2.94 -0.22 2.76; I7 4.44 -0.50 1.97; Mo(s) 0.92 0.18 0.19; Mo(s) 3.40 -0.29 -0.69; Mo(s) 5.17 1.70 0.02; Mo(s) 4.30 -2.80 0.02"}}, "notes": ["In RPBE the top lies below the reactants or the products, so the barrier is only the rise to the higher of those."], "run_times": ["a search for a fragment's poses with the learned potential PET-MAD (90 atoms): 137 s on 16 vCPUs (AMD EPYC).", "a search for a step's saddles with the learned potential PET-MAD (91 atoms): 3,167 s on 16 vCPUs (Intel Xeon).", "rev-vdW-DF2 search for a saddle and its ends in our DFT code, with the learned potential PET-MAD choosing the steps, 2 runs (91 atoms): 328 to 4,137 s each on 16 vCPUs (AMD EPYC).", "rev-vdW-DF2 relaxation of a slab in our DFT code (84 atoms): 71 s on 16 vCPUs (Intel Xeon).", "rev-vdW-DF2 single point on a slab in our DFT code, with a search for lower electronic states, 2 runs (84 atoms): 73 to 595 s each on 16 vCPUs (AMD EPYC, Intel Xeon).", "r²SCAN+rVV10 single point on a slab in our DFT code, with a search for lower electronic states, 2 runs (84 to 91 atoms): 220 to 306 s each on 16 vCPUs (AMD EPYC).", "optB88-vdW single point on a slab in our DFT code, with a search for lower electronic states, 2 runs (84 to 91 atoms): 70 to 129 s each on 16 vCPUs (AMD EPYC).", "RPBE single point on a slab in our DFT code, with a search for lower electronic states, 2 runs (84 to 91 atoms): 80 to 164 s each on 16 vCPUs (AMD EPYC, Intel Xeon).", "searches for saddles and their ends with a learned potential, and not DFT (91 atoms): 25 s on one shared H100.", "a run of our DFT code that needed more memory (91 atoms): 979 s on 16 vCPUs (Intel Xeon).", "rev-vdW-DF2 single point on a slab in our DFT code, with a search for lower electronic states (91 atoms): 351 s on 32 vCPUs (AMD EPYC).", "rev-vdW-DF2 force constants of an adsorbate by finite differences in our DFT code, 2 runs (91 atoms): 444 to 724 s each on 16 vCPUs (AMD EPYC)."]}